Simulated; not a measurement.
{"series": "Competing phases: rutile TiO₂ with n times 1 La for Ti and 1 interstitial H, in the lowest arrangement found, stress-free", "what_changes": "the share", "about": "These values are gathered from the members' own records, and the series may have further members that aren't given here. A pair of members is compared in the methods that have both. The methods disagree on it if two put it in opposite orders, each by more than any stated margin, and it's otherwise too close to tell if one is within that margin. Signs are counted likewise. A percentage is null where the mean size is within the margin. Agreement between methods doesn't show that they're right.", "quantities": [{"quantity": "the anatase phase's energy over the rutile one's, in meV per formula unit", "methods_and_checks": [{"for": ["n = 0"], "about": "DFT in VASP at 0 K, in small ordered cells, from structures that the learned potential PET-MAD proposed. Each functional has its own relaxations, but for HSE06, which is on the r²SCAN+rVV10 structures. Of the checks against measurements that bear on such cells, r²SCAN+rVV10 passed none and missed 1, as the members' records say. Every method here puts undoped anatase, brookite and α-PbO₂-type TiO₂ below rutile, though all three are measured to lie above it."}, {"for": ["n = 1 in 16 formula units, Ti₁₅LaHO₃₂", "n = 1 in 8 formula units, Ti₇LaHO₁₆", "n = 2 in 8 formula units, Ti₆La₂H₂O₁₆"], "about": "DFT in VASP at 0 K, in small ordered cells, from structures that the learned potential PET-MAD proposed. Each functional has its own relaxations, but for HSE06, which is on the r²SCAN+rVV10 structures. Of the checks against measurements that bear on such cells, r²SCAN+rVV10 passed none and missed 1, as the members' records say. A doped cell is one arrangement in one shape of cell, either of which can decide the sign of a change. Every method here puts undoped anatase, brookite and α-PbO₂-type TiO₂ below rutile, though all three are measured to lie above it."}], "members": [{"member": "n = 0", "r²SCAN+rVV10": -4.3, "PBEsol": -62.8, "LDA": -34.6, "HSE06": -91.3}, {"member": "n = 1 in 16 formula units, Ti₁₅LaHO₃₂", "note": "The rutile cell is partly rebuilt, since its framework has 2 bonds that the ideal phase lacks. ", "r²SCAN+rVV10": -2.4, "PBEsol": -58.8, "LDA": -26.5, "HSE06": -99.2}, {"member": "n = 1 in 8 formula units, Ti₇LaHO₁₆", "note": "The rutile cell is partly rebuilt, since its framework has 1 bond that the ideal phase lacks.", "r²SCAN+rVV10": -33.6, "PBEsol": -58.0, "LDA": -69.2, "HSE06": -57.1}, {"member": "n = 2 in 8 formula units, Ti₆La₂H₂O₁₆", "note": "The rutile cell ends in another form in PBEsol than in r²SCAN+rVV10 and the LDA, so their values are for different structures, in which some distances differ by about 1.2 Å or more, even at one volume. From some starts the learned potential relaxed the rutile cell into another structure, which it put about 18 meV per formula unit lower, so that cell is probably only metastable. The rutile cell may be better seen as another phase, since in r²SCAN+rVV10 1 of its Ti's octahedra has twisted into a trigonal prism. The rutile cell may be better seen as another phase, since in the LDA 2 of its Ti's octahedra have twisted into trigonal prisms. The rutile cell is partly rebuilt, since in r²SCAN+rVV10 its framework has 5 bonds that the ideal phase lacks. The rutile cell is partly rebuilt, since in PBEsol its framework has 2 bonds that the ideal phase lacks. The rutile cell is partly rebuilt, since in the LDA its framework has 6 bonds that the ideal phase lacks. The functionals end in different forms of the rutile cell, whose framework's bonds number 50 in r²SCAN+rVV10, 45 in PBEsol and 51 in the LDA. The anatase cell is partly rebuilt, since its framework has 2 bonds that the ideal phase lacks. HSE06's energy for the rutile cell isn't for the form that r²SCAN+rVV10 kept, but for another of that functional's relaxed forms, which HSE06 puts 76 meV per formula unit lower.", "r²SCAN+rVV10": -149.4, "PBEsol": -137.6, "LDA": -119.6, "HSE06": -165.0}], "agreement": {"margin": 1.5, "all methods": {"on_each_member's_sign": {"agree": 4, "disagree": 0}, "on_each_pair's_order": {"agree": 3, "disagree": 3}}, "PBEsol against r²SCAN+rVV10": {"on_each_member's_sign": {"agree": 4, "disagree": 0}, "on_each_pair's_order": {"agree": 4, "disagree": 1, "too_close_to_tell": 1}, "mean_difference": -31.9, "mean_absolute_difference_as_percent_of_the_mean_size": 79.7, "mean_absolute_difference_in_changes_between_members_as_percent_of_their_mean_size": 51.6}, "LDA against r²SCAN+rVV10": {"on_each_member's_sign": {"agree": 4, "disagree": 0}, "on_each_pair's_order": {"agree": 6, "disagree": 0}, "mean_difference": -15.0, "mean_absolute_difference_as_percent_of_the_mean_size": 63.2, "mean_absolute_difference_in_changes_between_members_as_percent_of_their_mean_size": 43.0}, "HSE06 against r²SCAN+rVV10": {"on_each_member's_sign": {"agree": 4, "disagree": 0}, "on_each_pair's_order": {"agree": 3, "disagree": 3}, "mean_difference": -55.7, "mean_absolute_difference_as_percent_of_the_mean_size": 117.5, "mean_absolute_difference_in_changes_between_members_as_percent_of_their_mean_size": 65.3}}}]}